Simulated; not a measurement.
{"formula": "Y3Cu2Al7", "space_group": "R-3m", "property": "relaxed structure and formation energy", "method": {"name": "r²SCAN", "program": "dft", "known_error": "On alloys and other crystals with few anions or none in our tests, it missed measured formation enthalpies by 0.05 eV per atom and volumes by 1.5% on average. Its competing phases and elements may have used one too. Put on one zero, their energies agreed within 0.13 meV per atom in nine of ten, but about one magnetic run in fifty ended in another state."}, "notes": ["A learned potential took the relaxation's first steps, and DFT finished it. No distortion of lower symmetry was looked for, except any that an order of spins or orbitals brings, so the crystal may be unstable against one.", "The hull is built from a list of measured and predicted phases of these elements, in the same method. Most of those were relaxed by a learned potential and then loosely by DFT, which in a few left the potential's cell as it was.", "In our tests the cohesive energies of 22 transition metals missed by 0.4 eV per atom on average, and a compound carries its elements' errors in proportion.", "The states at the Fermi level are averaged over about 0.1 eV.", "A label such as Y1 counts that element's sites, in the structure's order.", "The formation energy is relative to hcp Y (ferromagnetic in r²SCAN, unlike the real metal; the moments lower that metal by about 40 meV per Y atom), fcc Cu and fcc Al.", "Our list of phases has no other structure of this formula, so none was compared.", "The relaxed crystal is itself among the listed phases, one from the Materials Project."], "structure": {"cell": {"a": 5.476, "c": 25.348}, "sites": [["Y", "3a", 0, 0, 0], ["Y", "6c", 0, 0, 0.1421], ["Cu", "6c", 0, 0, 0.3351], ["Al", "3b", 0, 0, 0.5], ["Al", "18h", 0.1639, 0.8361, 0.2552]], "relaxed_in": "r²SCAN", "before_relaxation": {"source": "a calculated one from the Materials Project", "space_group": "R-3m", "cell": {"a": 5.472, "c": 25.324}, "sites": [["Y", "3a", 0, 0, 0], ["Y", "6c", 0, 0, 0.1421], ["Cu", "6c", 0, 0, 0.3353], ["Al", "3b", 0, 0, 0.5], ["Al", "18h", 0.1638, 0.8362, 0.2551]]}}, "values": {"formation_energy_eV_per_atom": -0.54, "energy_above_hull_meV_per_atom": 0, "cohesive_energy_eV_per_atom": 4.31, "band_gap_eV": 0.0, "states_at_fermi_level_per_eV_per_atom": 0.4, "unenhanced_sommerfeld_coefficient_mJ_per_K2_per_mol_of_atoms": 0.94, "density_g_per_cm3": 4.41, "volume_Å3_per_atom": 18.28, "magnetic_order": "none", "dimensions_of_bonding": 3, "is_polar": false, "nearest_neighbours_Å": {"Cu–Al": 2.51, "Al–Al": 2.69, "Y–Cu": 3.16, "Y–Al": 3.18}, "neighbours": {"Y1": "6 Cu at 3.16 Å, 12 Al at 3.38 Å and 2 Y at 3.60 Å", "Y2": "12 Al (6 at 3.18, 3 at 3.22 and 3 at 3.26 Å) and 4 Y (3 at 3.40 and 1 at 3.60 Å)", "Cu": "6 Al (3 at 2.51 and 3 at 2.55 Å), 3 Y at 3.16 Å and 3 Cu at 3.16 Å", "Al1": "6 Al at 2.76 Å and 6 Y at 3.22 Å [icosahedron]", "Al2": "2 Cu at 2.51 and 2.55 Å, 5 Al (2 at 2.69, 1 at 2.76 and 2 at 2.78 Å) and 5 Y (2 at 3.18, 1 at 3.26 and 2 at 3.38 Å) [icosahedron]"}, "lowest_mixture_of_other_formulas": [{"formula": "YAl2", "space_group": "Fd-3m", "share_of_atoms": 0.5, "formation_energy_eV_per_atom": -0.581, "structure_is_from": "the Materials Project"}, {"formula": "YCu2Al3", "space_group": "P6/mmm", "share_of_atoms": 0.5, "formation_energy_eV_per_atom": -0.483, "structure_is_by_analogy": true}], "energy_above_that_mixture_meV_per_atom": -8}, "notes_on_the_results": {"notes": ["No lower state came from starting with parallel or opposed spins."]}, "run_times": {"relaxation_and_ground_state": ["The learned potential PET-MAD, first guess at the structure, which DFT may not use (12 atoms): 12 s on 4 vCPUs (AMD EPYC).", "r²SCAN single point, 9 runs (12 atoms): from 5 s (200 k-points, light settings) to 29 s (500 k-points) on 4 vCPUs, summing to 97 s.", "r²SCAN single point, 3 runs (24 atoms, spin-polarised, light settings): from 11 s (98 k-points) to 19 s (100 k-points) on 16 vCPUs (AMD EPYC), summing to 41 s.", "r²SCAN relaxation (12 atoms, 196 k-points, 5 steps): 9 s on 4 vCPUs (Intel Xeon 6975P-C).", "r²SCAN single point with band energies (12 atoms, 196 k-points, bands at 150 k-points): 14 s on 4 vCPUs (Intel Xeon 6975P-C).", "Together these used 20 vCPU-minutes."]}}